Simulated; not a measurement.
{"material": "AlN with Sr on 12.5% of the cation sites and Sn on 12.5% of the cation sites, stress-free", "series": ["AlN with 6 X on cation sites and 6 Sn on cation sites, in a cell of 48 formula units, stress-free: the element X changes", "AlN with 6 Sr on cation sites and 6 X on cation sites, in a cell of 48 formula units, stress-free: the element X changes", "AlN with n Sr on cation sites and n Sn on cation sites, in a cell of 48 formula units, stress-free: the number n changes"], "method": "Plane-wave PAW DFT in our DFT code, with static nuclei, in a neutral periodic cell of 48 formula units, Al36Sr6Sn6N48. Structures were searched with the learned potential PET-MAD, which also proposed the steps, and relaxed on r²SCAN+rVV10's forces at the k-point (¼, ¼, ¼). Values in r²SCAN, PBEsol and LDA are each relaxed again in that functional, on its own lattice, and HSE06's are single points on the r²SCAN+rVV10 structures. Energies, gaps and charges are taken on four k-points that include Γ, after a search for lower electronic states, which also tries spin in the main method, and in the others if the gap is narrow. A gap is between the last filled and the first empty level there, a defect's included. The smooth cutoff is centred at 570 eV, or 510 eV in HSE06. The cell's size and c/a are free, and it keeps its hexagonal shape. The cations are in one fixed quasi-random arrangement. Coordinations are Hoppe's effective ones, with their weighted bond lengths. The dopants' and vacancies' sites aren't searched again in the reversed state, so it can differ in energy. Uniform reversal is a climbing elastic band on which the columns of atoms along c are held in step. The atoms are otherwise free. A barrier is its top over the starting state. That top wasn't tested for a second unstable direction, so a lower way may lie beside it. The polarisation is half the charge that a reversal moves along c, by Berry phases. Those phases, and the images' and the reversed state's energies, are at (¼, ¼, ¼). The steepest slope is the field along c at which the band's own path would run downhill throughout. Nothing is relaxed in a field, so it only estimates the intrinsic coercive field. Real films switch by nuclei and moving walls, at lower fields. The free path holds no atoms, and its barrier depends on the cell's size. It was searched with PET-MAD, on which its way between the saddles rests. The other methods have only the saddle that is highest in the main one.", "known_errors": ["The checks against measurements give mean differences, for r²SCAN+rVV10 unless another method is named. Our marks were set beforehand. A value's is in brackets, and changes between compositions or stresses have to be within 50% of their size, with 80% going the right way.", "The polarisation, against the remanent one of AlScN, AlBN, AlYN, AlGdN, GaScN and ZnMgO films: 7% off on 15 values (mark 10%); the changes are 37% off; 6 of 6 go the right way. This met our marks.", "The steepest slope of a uniform reversal's energy against its polarisation, in stress-free cells, against alloy films' coercive fields: 4.0 times as large on 9 values (mark 50%). This missed our marks. In clamped AlScN it's 6 times. Films switch by nuclei and moving walls.", "That slope's relative changes, against those of coercive fields: the changes are 39% off; 12 of 14 go the right way. This met our marks.", "Barriers have no measured values. Other dopants weren't checked, nor the effects of vacancies.", "VASP's r²SCAN+rVV10 differs by 1% on 6 barriers (of 228 meV per formula unit on average).", "In undoped crystals, on 24 barriers (of 409 meV per formula unit on average), the differences from the RPA are 3% for r²SCAN+rVV10, 4% for r²SCAN, 8% for PBEsol, 4% for LDA and 2% for HSE06.", "The free path is searched twice, the second time harder, and the lower sound one is kept. ", "Our DFT code warns that the Berry phases' mesh is coarse, but 2×2×4 k-points changed 7 polarisations by 0.2% at most.", "Another quasi-random arrangement of the dopants changed 12 uniform barriers by 4% on average, and 19 meV per formula unit at most."], "starting_state": {"r²SCAN+rVV10": {"a_A": 3.258, "c_A": 5.21, "c_over_a": 1.599, "mean_u": 0.3823, "least_and_most_buckling_of_a_column_A": [0.2, 0.82], "volume_per_cation_site_A3": 23.95, "by_element": {"Al": {"coordination": 3.9, "bond_A": 1.908, "bader_charge_e": 2.49}, "Sn": {"coordination": 4.0, "bond_A": 2.073, "bader_charge_e": 1.99}, "Sr": {"coordination": 4.1, "bond_A": 2.388, "bader_charge_e": 1.41}, "N": {"coordination": 3.5, "bond_A": 1.93, "bader_charge_e": -2.29}}}, "gap_eV": {"r²SCAN+rVV10": 1.12, "HSE06": 1.91}}, "uniform_reversal": {"by the layered hexagonal structure": {"motion": "Each buckled layer flattens, and buckles the other way.", "barrier_meV_per_formula_unit": {"r²SCAN+rVV10": 278.4, "r²SCAN": 286.9, "PBEsol": 236.5, "LDA": 238.0, "HSE06": 275.6}, "polarisation_uC_per_cm2": {"r²SCAN+rVV10": 122.2, "r²SCAN": 121.8, "PBEsol": 121.5, "LDA": 123.5}, "steepest_slope_as_a_field_there_and_back_MV_per_cm": {"r²SCAN+rVV10": [41.2, 43.0], "r²SCAN": [41.5, 42.7], "PBEsol": [36.4, 37.4], "LDA": [37.6, 39.2]}, "reversed_state's_energy_meV_per_formula_unit": {"r²SCAN+rVV10": -15.7, "r²SCAN": -14.7, "PBEsol": -13.7, "LDA": -14.9}, "r²SCAN+rVV10": {"anions'_mean_travel_against_the_cations_A": 1.223, "effective_charge_of_an_anion_over_that_travel_e": -2.99, "images": {"charge_switched_uC_per_cm2": [0.0, 3.9, 8.4, 22.5, 43.5, 72.0, 107.2, 160.3, 198.6, 223.2, 237.4, 240.8, 244.4], "energy_meV_per_formula_unit": [0.0, 31.6, 55.0, 118.2, 197.2, 257.6, 278.3, 253.7, 184.7, 98.7, 37.8, 12.7, -15.7], "largest_force_left_eV_per_A": 0.06}}, "top": {"r²SCAN+rVV10": {"a_A": 3.495, "c_A": 4.341, "c_over_a": 1.242, "mean_u": 0.4866, "least_and_most_buckling_of_a_column_A": [0.02, 0.08], "volume_per_cation_site_A3": 22.96, "by_element": {"Al": {"coordination": 4.3, "bond_A": 1.962, "bader_charge_e": 2.5}, "Sn": {"coordination": 4.7, "bond_A": 2.104, "bader_charge_e": 2.1}, "Sr": {"coordination": 4.8, "bond_A": 2.4, "bader_charge_e": 1.41}, "N": {"coordination": 3.9, "bond_A": 1.985, "bader_charge_e": -2.31}}}, "gap_eV": {"r²SCAN+rVV10": 1.76, "HSE06": 2.54}}}}, "lowest_free_path_found": {"search": "PET-MAD relaxed 10 paths, towards 1 reversed state. The one that was kept, by its r²SCAN+rVV10 top, began as the route by the layered hexagonal structure, taken by single columns. It has 18 high summits in PET-MAD, of which r²SCAN+rVV10 refined 1.", "barrier_meV_per_formula_unit": {"r²SCAN+rVV10": 68.5, "r²SCAN": 64.2, "PBEsol": 68.3, "LDA": 71.4, "HSE06": 65.0}, "r²SCAN+rVV10": {"barrier_eV_per_cell": 3.29, "barrier_over_the_lowest_uniform_one": 0.25, "columns_at_the_top": {"under a fifth of the way": 11, "on their way": 1, "over four fifths of the way": 12}}, "top": {"r²SCAN+rVV10": {"a_A": 3.262, "c_A": 5.304, "c_over_a": 1.626, "mean_u": 0.5061, "least_and_most_buckling_of_a_column_A": [-0.78, 0.87], "volume_per_cation_site_A3": 24.44, "by_element": {"Al": {"coordination": 3.9, "bond_A": 1.902, "bader_charge_e": 2.49}, "Sn": {"coordination": 3.9, "bond_A": 2.071, "bader_charge_e": 2.0}, "Sr": {"coordination": 4.2, "bond_A": 2.416, "bader_charge_e": 1.42}, "N": {"coordination": 3.4, "bond_A": 1.924, "bader_charge_e": -2.29}}}, "gap_eV": {"r²SCAN+rVV10": 1.26, "HSE06": 2.05}}}, "changes": {"from": "AlN, stress-free", "the barrier to uniform reversal by the layered hexagonal structure, in meV per formula unit": {"r²SCAN+rVV10": 52.2, "r²SCAN": 52.1, "PBEsol": 42.0, "LDA": 43.9, "HSE06": 52.0, "methods_agree_on_the_sign": "yes"}, "the barrier on the lowest free path found, in meV per formula unit": {"r²SCAN+rVV10": -26.5, "r²SCAN": -27.2, "PBEsol": -24.2, "LDA": -24.6, "HSE06": -27.0, "methods_agree_on_the_sign": "yes"}, "the polarisation that reverses by the layered hexagonal structure, in μC/cm²": {"r²SCAN+rVV10": -12.8, "r²SCAN": -12.9, "PBEsol": -12.3, "LDA": -12.5, "methods_agree_on_the_sign": "yes"}}, "r²SCAN+rVV10_structure_at_the_top_by_the_layered_hexagonal_structure": {"cell_A": [[10.485, 0.0, 0.0], [0.0, 12.107, 0.0], [0.0, 0.0, 8.683]], "fractional_positions": {"Al": "0.9988 0.0013 0.9693; 0.1426 0.2631 0.9765; 0.9948 0.1621 0.2248; 0.1401 0.4170 0.2148; 0.9969 0.0015 0.4778; 0.1456 0.2614 0.4723; 0.9916 0.1670 0.7216; 0.1417 0.4173 0.7312; 0.9923 0.5033 0.9611; 0.9873 0.6637 0.2319; 0.1458 0.9076 0.2367; 0.9893 0.5026 0.4858; 0.1380 0.7507 0.4807; 0.9843 0.6626 0.7157; 0.1598 0.9142 0.7119; 0.3205 0.2584 0.2274; 0.5124 0.4195 0.2258; 0.5055 0.2585 0.4696; 0.3202 0.4936 0.9918; 0.5227 0.7340 0.9692; 0.5265 0.8948 0.2305; 0.5485 0.7501 0.4861; 0.5137 0.9004 0.7228; 0.8374 0.2495 0.9606; 0.6717 0.1665 0.2434; 0.6815 0.9929 0.4755; 0.8362 0.2450 0.4837; 0.6734 0.1643 0.7024; 0.8408 0.4107 0.7241; 0.6809 0.4994 0.9561; 0.8399 0.7543 0.9611; 0.8440 0.9191 0.2303; 0.6824 0.4994 0.4910; 0.8419 0.7555 0.4851; 0.6931 0.6644 0.7259; 0.8443 0.9181 0.7175", "Sn": "0.1410 0.7535 0.9651; 0.5062 0.2644 0.9713; 0.3295 0.7252 0.2273; 0.3141 0.4928 0.4606; 0.8405 0.4041 0.2214; 0.6918 0.6572 0.2207", "Sr": "0.3441 0.0032 0.9962; 0.3457 0.0074 0.4526; 0.3159 0.1576 0.7281; 0.4953 0.4298 0.7207; 0.3318 0.6859 0.7201; 0.6787 0.0047 0.9731", "N": "0.9990 0.0043 0.2208; 0.1303 0.2627 0.2114; 0.9961 0.1650 0.4678; 0.1335 0.4178 0.4572; 0.0024 0.0079 0.7124; 0.1266 0.2661 0.7228; 0.9911 0.1637 0.9656; 0.1485 0.4266 0.9756; 0.9934 0.5097 0.2141; 0.1276 0.7520 0.2156; 0.9880 0.6606 0.4721; 0.1366 0.9054 0.4655; 0.9893 0.5022 0.7182; 0.1226 0.7594 0.7140; 0.9792 0.6564 0.9607; 0.1457 0.9194 0.9667; 0.3349 0.8986 0.2255; 0.5200 0.2590 0.2276; 0.3222 0.2208 0.4352; 0.5189 0.4310 0.4434; 0.3383 0.9444 0.7156; 0.5192 0.2375 0.7006; 0.3181 0.2163 0.0071; 0.5039 0.4410 0.9915; 0.3227 0.4392 0.2205; 0.5273 0.7373 0.2327; 0.3008 0.6666 0.4425; 0.5408 0.8980 0.4628; 0.2892 0.4922 0.7183; 0.5447 0.7431 0.7065; 0.3351 0.6576 0.0008; 0.5177 0.8796 0.9717; 0.6796 0.0016 0.2432; 0.8346 0.2369 0.2194; 0.6731 0.1704 0.4673; 0.8354 0.4120 0.4731; 0.6813 0.0013 0.6932; 0.8338 0.2498 0.7113; 0.6767 0.1945 0.9621; 0.8416 0.4109 0.9616; 0.6768 0.4912 0.2055; 0.8459 0.7581 0.2179; 0.6950 0.6568 0.4707; 0.8447 0.9128 0.4708; 0.7027 0.5095 0.7248; 0.8373 0.7540 0.7148; 0.6850 0.6600 0.9658; 0.8640 0.9030 0.9620"}}, "run_times": ["one route's r²SCAN+rVV10 relaxations and elastic bands in our DFT code, with starts and steps from PET-MAD (96 atoms): 1,802 s on 8 vCPUs (AMD EPYC 9755).", "a search for paths with PET-MAD, and its r²SCAN+rVV10 saddles in our DFT code, 2 runs (96 atoms): 2,148 to 4,551 s each on 16 vCPUs (Intel Xeon 6975P-C).", "r²SCAN+rVV10 single points in our DFT code, with a search for lower electronic states and Bader charges (96 atoms): 489 s on 8 vCPUs (AMD EPYC 9755).", "the phases, bands and saddle relaxed again in r²SCAN, in our DFT code, with steps from PET-MAD (96 atoms): 466 s on 8 vCPUs (AMD EPYC 9755).", "r²SCAN single points in our DFT code, with a search for lower electronic states (96 atoms): 99 s on 8 vCPUs (AMD EPYC 9755).", "the phases, bands and saddle relaxed again in PBEsol, in our DFT code, with steps from PET-MAD (96 atoms): 467 s on 8 vCPUs (AMD EPYC 9755).", "PBEsol single points in our DFT code, with a search for lower electronic states (96 atoms): 59 s on 8 vCPUs (AMD EPYC 9755).", "the phases, bands and saddle relaxed again in LDA, in our DFT code, with steps from PET-MAD (96 atoms): 338 s on 8 vCPUs (AMD EPYC 9755).", "LDA single points in our DFT code, with a search for lower electronic states (96 atoms): 67 s on 8 vCPUs (AMD EPYC 9755).", "HSE06 single points in our DFT code, with a search for lower electronic states (96 atoms): 57 s on one H100.", "r²SCAN+rVV10 single points in our DFT code, with a search for lower electronic states and Berry phases (96 atoms): 166 s on 8 vCPUs (AMD EPYC 9755).", "r²SCAN single points in our DFT code, with a search for lower electronic states and Berry phases (96 atoms): 205 s on 8 vCPUs (AMD EPYC 9755).", "PBEsol single points in our DFT code, with a search for lower electronic states and Berry phases (96 atoms): 123 s on 8 vCPUs (AMD EPYC 9755).", "LDA single points in our DFT code, with a search for lower electronic states and Berry phases (96 atoms): 90 s on 8 vCPUs (AMD EPYC 9755)."]}